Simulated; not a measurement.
{"film": "amorphous In–Ga oxide (In:Ga = 2:1)", "defect": "one added H", "method": "Plane-wave PAW DFT in VASP 6.6.1, with the potentials In_d, Ga_d_GW, Zn, O and H, at 450 eV, in a periodic amorphous cell of about 72 metal atoms, made self-consistent at the one k-point (¼, ¼, ¼). Each run begins with a rough one in PBEsol, which in a charged cell gives a BRMIX warning, as it starts from neutral atoms. Every run is a single point at a structure that r²SCAN relaxed in our DFT code, in a cell that a learned potential had quenched. A defect's structure is a minimum from a search about one site. It needn't be the lowest there, nor its charge the stable one. The cell has one defect for about 100 O, and a uniform background cancels any charge. Its O are matched to the perfect film's by the least movement, which also names any vacant site, and a distance from the defect is from the nearest of that site and its H. r²SCAN and LAK are meta-GGAs, and HSE06 is a screened hybrid. A quadrupole coupling, as NMR sees it, is C_Q = eQV_zz/h, where V_zz is the largest principal value in size of the electric field gradient at the nucleus, with the atoms at rest and no spin. η is that tensor's asymmetry, from 0 to 1, and near 1 the sign of C_Q means little. Q is 2.85783 for ²H, −25.58 for ¹⁷O, 772 for ¹¹⁵In, 107 for ⁷¹Ga and 122 for ⁶⁷Zn, in mb (Pyykkö, Mol. Phys. 116, 1328, 2018), the last good to 8%. The cores are frozen, so their polarisation is left out. The atoms described are any H, any hydroxyl's O, the nearest metal to any H on metal and, where electrons are trapped, the nearby metal or pair of metals whose spheres gain most s electrons in r²SCAN. Beside an H, those must also match the metals that hold the electrons in our DFT code. If that leaves no O or no metal, the most changed one is added, which is that within 4 Å whose 1s level the defect moves most, up or down. In, Ga and Zn count as bonded to O within 2.65, 2.35 and 2.5 Å, and to H within 2.45, 2.2 and 2.25, and H to O within 1.3.", "film's_making": "The film is modelled by 8 cubic, periodic and stoichiometric cells of 180 atoms, with no surface and no hydrogen of their own. A learned potential cooled each from a melt, at 10 K/ps from 1,900 to 700 K, at no pressure. r²SCAN relaxed the cells to zero pressure, though a cube keeps a shear stress of about 1 GPa, and aged them: it put a vacancy (neutral, and +2) or a proton at each O, or a hydride beside each metal atom, relaxed, undid that and relaxed again, and kept any form that was over 0.04 eV lower with no O–O or metal–metal bond. A wider search can still find lower ones. A sputtered or ALD film isn't made so, and its structure may differ.", "known_errors": "Against PySCF's r²SCAN with all electrons in 11 small molecules, the gradients at In, Ga and Zn were on average 10 to 12% too small with the usual potentials, and 2 to 4% with semicore ones, which free the next s and p shells. With either they were about 4% too small at O, and 3% too large at H. In four cells of amorphous InGaZnO₄, semicore potentials raised In's by 10%, Ga's by 9% and Zn's by 4%. No value here is corrected for that. In five defects' cells with the usual potentials, a cutoff of 600 eV or four k-points moved an element's in r²SCAN by under 1% on average. No larger cell was tried, and no second code has repeated a film.", "lab_check": "Against seven measured couplings of Zn, Ga and O in crystalline oxides and hydroxides, r²SCAN's median miss was 20%, which misses our bar of 15%, LAK's 20% and HSE06's 18%. r²SCAN's were 20 to 26% too small at three Ga, 43% at the one Zn, and up to 17% too large at three O. With semicore potentials, which we tried afterwards, its median miss was 18%. We found none at In or H, or in a film.", "series": "Quadrupole couplings: added H atoms in amorphous In–Ga oxide (In:Ga = 2:1)", "cell": {"name": "cell 7, site 164", "atoms_with_no_defect": "In48 Ga24 O108", "side_Å": 13.21, "film's_density_g/cm³": 6.44}, "charge": "−1", "hydrogen_is": "H on metal", "atoms_within_4_Å_of_the_defect_or_described_below,_by_their_numbers_in_this_cell,_xyz_in_Å": "H 180: 0.00 0.00 0.00; Ga 60: -0.97 0.37 -1.19; In 37: -0.34 -0.62 1.95; O 93: 1.46 0.54 1.98; O 128: 1.05 -2.01 1.10; In 24: 1.48 2.05 0.60; O 134: 0.08 0.44 -2.68; O 74: -1.88 1.87 -0.66; O 166: -2.21 -0.92 -1.58; O 157: -1.40 1.13 2.24; O 114: 2.78 0.74 -0.60; O 96: -1.56 -2.33 1.05; In 28: 2.83 -1.02 1.01; O 100: 0.82 2.96 -1.10; In 23: 1.80 1.64 -2.45; Ga 51: -2.54 2.06 1.12; In 29: 0.03 -3.59 0.20; O 85: 0.10 -2.62 -2.79; O 124: -3.77 0.67 0.81; In 18: -3.22 -2.22 -0.34; O 137: 0.78 3.22 2.23", "about_this_form": ["This form came from a search for H on metal, which usually isn't the lowest at this charge: in r²SCAN a hydroxyl beside a metal–metal bond is often lower."], "nuclei": [{"nucleus": "²H of atom 180", "is": "an H on metal", "neighbours_(and_how_many_O_each_metal_has)": "Ga at 1.57 Å (3 O), In at 2.07 Å (5 O); nearest O at 2.52 and 2.52 Å", "C_Q_MHz": {"r²SCAN": 0.081, "LAK": 0.085, "HSE06": 0.082}, "η": {"r²SCAN": 0.18, "LAK": 0.19, "HSE06": 0.19}}, {"nucleus": "¹⁷O of atom 128", "is": "the most changed O within 4 Å", "neighbours_(and_how_many_O_each_metal_has)": "In at 2.05 Å (7 O), In at 2.09 Å (5 O), Ga at 2.11 Å (5 O), In at 2.14 Å (5 O)", "from_the_defect_Å": 2.52, "in_the_perfect_film": "Ga at 1.92 Å (4 O), In at 2.12 Å (5 O), In at 2.21 Å (7 O), In at 2.30 Å (6 O)", "moved_from_there_Å": 1.21, "in_the_perfect_film_in_r²SCAN": {"C_Q_MHz": 3.23, "η": 0.86}, "C_Q_MHz": {"r²SCAN": 2.16, "LAK": 2.04, "HSE06": 2.23}, "η": {"r²SCAN": 0.51, "LAK": 0.42, "HSE06": 0.58}}, {"nucleus": "⁷¹Ga of atom 60", "is": "the nearest metal to an H on metal", "neighbours": "O at 1.83, 1.83 and 1.84 Å; H at 1.57 Å; nearest metal In at 3.21 Å", "from_the_defect_Å": 1.58, "in_the_perfect_film": "O at 1.80, 1.84, 1.85 and 1.92 Å; nearest metal In at 3.09 Å", "moved_from_there_Å": 1.0, "in_the_perfect_film_in_r²SCAN": {"C_Q_MHz": -14.2, "η": 0.81}, "C_Q_MHz": {"r²SCAN": 10.0, "LAK": 9.8, "HSE06": 10.2}, "η": {"r²SCAN": 0.3, "LAK": 0.33, "HSE06": 0.38}}], "other_atoms_within_4_Å": {"columns": "the atom (and its neighbours), its distance from the defect in Å, C_Q in MHz in the perfect film in r²SCAN, the same here in r²SCAN, LAK and HSE06, and η here in r²SCAN", "rows": ["In 37 (5 O and 1 H, was 6 O) 2.07 238 245 243 257 0.98", "O 93 (In4) 2.52 2.82 -2.39 -2.28 -2.42 0.79", "In 24 (5 O, was 6 O) 2.60 -226 -315 -314 -334 0.97", "O 134 (In2Ga) 2.72 5.48 5.23 4.74 5.53 0.08", "O 74 (InGa2, was In2Ga2) 2.74 3.58 4.13 -3.96 4.30 0.98", "O 166 (In2Ga) 2.87 5.59 4.46 4.15 4.67 0.62", "O 157 (In2Ga) 2.87 4.80 5.24 4.93 5.46 0.77", "O 114 (In4Ga) 2.94 2.13 2.55 -2.39 2.69 0.99", "O 96 (In4) 2.99 -2.47 -2.19 -2.10 -2.30 0.53", "In 28 (7 O) 3.17 -163 -371 -372 -389 0.41", "O 100 (In3) 3.27 3.66 4.71 4.39 4.91 0.18", "In 23 (6 O) 3.45 -141 198 197 207 0.87", "Ga 51 (5 O, was 4 O) 3.45 22.5 -8.7 -8.7 -8.9 0.86", "In 29 (5 O) 3.60 181 309 302 323 0.84", "O 85 (In3) 3.83 3.88 4.70 4.36 4.93 0.57", "O 124 (InGa2) 3.91 4.82 3.72 3.45 3.92 0.35", "In 18 (5 O, was 6 O) 3.92 -281 300 297 315 0.77", "O 137 (In4) 3.99 4.72 4.35 4.17 4.45 0.30"]}, "run_times": ["r²SCAN ground state, with core levels and field gradients, in VASP, 2 runs (180 to 181 atoms): 743 to 745 s each on 16 vCPUs (AMD EPYC, Intel Xeon).", "LAK ground state, with core levels and field gradients, in VASP (181 atoms): 1,192 s on 16 vCPUs (AMD EPYC).", "HSE06 ground state, with core levels and field gradients, in VASP (181 atoms): 3,695 s on 16 vCPUs (AMD EPYC)."]}